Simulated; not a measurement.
{"formula": "CaLa3Ni8", "space_group": "R3m", "property": "optical response and colour of a metal", "method": {"name": "r²SCAN", "program": "dft", "known_error": "In our tests on 21 metals, its reflectance near 633 nm missed the measured one by 4 percentage points in the median, but by 19 to 28 in copper, TiN and AuAl₂, and in an earlier test by 38 in VN."}, "notes": ["The spectrum is that of independent particles, without local fields or spin–orbit coupling. The free electrons' damping isn't calculated, but taken as 0.1 eV. The transitions between bands are smeared by 0.1 eV, and their lifetimes, which would smooth peaks and dips, are left out.", "A reflectance is a flat surface's at normal incidence, and the colour is that of its mirror reflection in daylight. They and ε are means over polarisations. The film is free-standing and has that mean ε, and the sunlight is AM1.5G. The sphere is far smaller than the wavelength, and a value for a range is a mean over photon energy. The dip is the lowest clear local minimum from 390 to 750 nm, and its place is only rough.", "r²SCAN misplaces the f levels of La, so the transitions from or to them are unreliable.", "The lowest plasmon is taken as the first energy at which ε₁ rises through zero with an ε₂ under 2, or under 5 if that zero is sharp. The strongest peak of energy loss can lie far higher. Over 8 eV ε₁ often grazes zero, so the plasmon can be many eV wide, and another zero could have counted. Its energy hasn't been tested against measurement."], "values": {"unscreened_plasma_energy_of_free_electrons_eV": 2.64, "polarisation_of_plasmon_and_onset": "none, as they are those of the mean ε", "lowest_plasmon_eV": 11.15, "interband_onset_eV": null, "reflectance_percent": {"450 nm": 56, "550 nm": 52, "633 nm": 54, "650 nm": 55}, "permittivity_at_633_nm": {"ε1": -0.14, "ε2": 21}, "dip_in_reflectance": {"wavelength_nm": 570, "reflectance_percent": 52}, "interband_ε2": {"0.5 eV": 52, "0.75 eV": 56, "1 eV": 61, "1.25 eV": 45, "1.5 eV": 29, "2 eV": 20, "3 eV": 18, "5 eV": 8.6}, "plasmonic_quality_−ε1/ε2_at_633_nm": 0.01, "colour_CIELAB": {"L*": 78, "a*": 1, "b*": -2, "C*": 3}, "sunlight_absorbed_by_an_opaque_piece_percent": 40, "daylight_through_a_10_nm_film_percent": 22, "width_of_hyperbolic_range_eV": 0.0, "absorption_of_a_small_sphere_in_water_um2_per_um3": {"400 to 700 nm": 13, "700 to 1350 nm": 4.2}, "mean_interband_ε2_from_800_to_2500_nm": 49}, "structure": {"cell": {"a": 5.125, "c": 25.197}, "sites": [["Ca", "3a", 0, 0, 0], ["La", "3a", 0, 0, 0.1233], ["La", "3a", 0, 0, 0.5022], ["La", "3a", 0, 0, 0.6288], ["Ni", "3a", 0, 0, 0.314], ["Ni", "3a", 0, 0, 0.8132], ["Ni", "9b", 0.1661, 0.8339, 0.3961], ["Ni", "9b", 0.1664, 0.8336, 0.8975]], "relaxed_in": "r²SCAN", "starting_structure": "a calculated one from the Alexandria database"}, "ground_state": {"method": "r²SCAN", "program": "dft", "energy_above_hull_meV_per_atom": 17, "magnetic_order": "none"}, "notes_on_the_results": {"notes": ["The mean ε₁ first rises through zero at 0.44 eV, but with an ε₂ of 65 that is too damped to count as a plasmon. The lowest zero that is sharp, or has little loss, is the plasmon at 11.15 eV.", "Up to 8 eV, the mean ε₂ of the transitions between bands has a local peak of 63 at 0.9 eV. It is already over 1 at 0.3 eV, the lowest energy that is looked at, so no onset is given. A clear window, in which it stays under 1 just above the plasmon, is looked for only where the plasmon lies under 5 eV.", "At 633 nm, by axis, ε is −0.31 + 21i across c and 0.21 + 20i along c.", "The absorption of a small sphere of it in water has no strong, clear peak between 0.5 and 5 eV, but rises to 59 μm² per μm³ by 5 eV. The sphere's plasmon needs ε₁ near −3.5 and a small ε₂.", "From 1.00 eV to 1.08 eV, ε₁ is negative for one polarisation and positive for another, and that is the widest of several such stretches. But to count as hyperbolic it has to be larger in size than ε₂ in both, and no such range is 0.05 eV wide. Within that stretch it comes nearest at 1.05 eV, where ε is 3.0 + 59i across c and −2.0 + 56i along c."]}, "run_times": {"this_property": ["r²SCAN single point with independent-particle optics (12 atoms, 392 k-points, 234 bands, k·p interpolation between the k-points): 5.3 min on 4 vCPUs (AMD EPYC)."]}}